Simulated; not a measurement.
{"formula": "V4Cr3Co", "space_group": "Pmmm", "property": "magnetic ground state among collinear orders", "method": {"name": "r²SCAN", "program": "dft", "known_error": "On metals of V to Ni other than oxides and halides in our tests, it told rightly whether a magnet has a net moment or is an antiferromagnet in 82 of 96, made strong magnets' net moments 14% too large on average, and gave moments to 13 of 22 that have no magnetic order. Its competing phases and elements may have used any of our builds. Put on one zero, their energies agreed within 0.13 meV per atom in nine of ten, but about one magnetic run in fifty ended in another state."}, "notes": ["The moments are spins alone, and a site's is that within a sphere whose radius is about 0.4 of its atom's shortest bond.", "A label such as V1 counts that element's sites, in the structure's order.", "Moments that are too large can reverse the polarisation's sign, as they do in iron.", "r²SCAN puts the magnetic metals Cr, Fe and Co too low in energy beside many of their compounds, so one that has been made can seem unstable, most of all where that element is among its competing phases.", "In our tests r²SCAN made most magnetic metals' net moments too large, a few by over half. A weak moment can be several times too large, and even a large one may not be real."], "caution": "Some of these results are doubtful; see the notes after them.", "values": {"magnetic_order": "ferrimagnetic", "kind_of_order_is_decided_in_this_method": false, "net_moment_μB_per_formula_unit": 1.2, "magnetisation_T": 0.14, "site_moments_μB": {"V1": -1.04, "V2": -0.89, "V3": -1.0, "Cr1": 1.41, "Cr2": 1.45, "Co": 1.34}, "spin_polarisation_at_fermi_level_percent": -27, "list_of_orders": [{"order": "the ground state's order (spins opposed in all of the Cr2–V2 pairs at 2.49 Å, all of the Cr1–V3 pairs at 2.52 Å, all of the Co–V3 pairs at 2.52 Å and none of the Cr1–Cr1 pairs at 2.94 Å)", "energy_meV_per_magnetic_atom": 0}, {"order": "Cr opposed to V and Co (spins opposed in all of the Cr2–V2 pairs at 2.49 Å, all of the Cr1–V3 pairs at 2.52 Å, none of the Co–V3 pairs at 2.52 Å and none of the Cr1–Cr1 pairs at 2.94 Å) (0.9 μB on Co)", "energy_meV_per_magnetic_atom": 5.5}, {"order": "parallel spins (no moment on V and 0.1 μB on Cr)", "energy_meV_per_magnetic_atom": 31}]}, "structure": {"cell": {"a": 2.94, "b": 4.128, "c": 8.202}, "sites": [["V", "1a", 0, 0, 0], ["V", "1c", 0, 0, 0.5], ["V", "2r", 0, 0.5, 0.2497], ["Cr", "1f", 0.5, 0.5, 0], ["Cr", "2s", 0.5, 0, 0.2553], ["Co", "1h", 0.5, 0.5, 0.5]], "relaxed_in": "r²SCAN", "starting_structure": "a calculated one from the Alexandria database"}, "ground_state": {"method": "r²SCAN", "program": "dft", "energy_above_hull_meV_per_atom": 46}, "notes_on_the_results": {"notes": ["By their coarse meshes of k-points, the list's energies can be several meV off.", "The polarisation is averaged over about 0.1 eV, and is negative since it favours the minority spin.", "The magnetic order is undecided, since the lowest states are too close to rank with confidence. One of them has a net moment of 0.3 μB per formula unit, and the values are for another. Spins are opposed in all of the Cr2–V2 pairs at 2.49 Å and in all of the Cr1–V3 pairs at 2.52 Å.", "This is the lowest state found from 67 collinear starts. The list's distances and energies, per V or Cr or Co atom, are from rougher runs with fewer k-points, on the structure relaxed from parallel spins. Some spins of a parallel start turned over by themselves, so there is no relaxed parallel state to compare with. The list leaves out further states, from +34 up."]}}